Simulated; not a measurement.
{"material": "amorphous Y₄₇Zr₂₇La₁₉Si₇ oxynitride with 23% N", "family": "amorphous high-κ oxides", "design": {"base": "Y", "second": "Si", "second_percent": 7, "third": "Zr", "third_percent": 27, "fourth": "La", "fourth_percent": 19, "nitrogen": 23}, "nominal_atomic_percent": {"La": 7.61, "N": 13.79, "O": 46.17, "Si": 2.8, "Y": 18.82, "Zr": 10.81}, "method": "One cell of this glass, which learned potentials quenched from the melt and DFT then relaxed. One cell's values scatter about the glass's. Springs kept the hot anions from pairing. So fast a quench leaves more disorder than a real glass has, and the composition may really crystallise or unmix. VASP then calculated the cells in r²SCAN+rVV10 at one k-point, without spin. A cell counts as relaxed if no force is over 0.15 eV/Å. A learned potential proposes how the ions follow a strain or a field, and directions in which it slides are pinned. That can leave one cell's modulus a fifth too high. The moduli are Voigt's averages, an upper bound. Neighbours are counted within 1.32 times the cation's usual distance to its three nearest anions, and their means are over the cations. The mean bond length averages each kind of bond's median. The formation energy is from the elements' crystals and molecules, whose runs had their own cutoff and k-meshes, with no correction. The electrons' responses are plain r²SCAN's. The spectrum is of independent electrons on a finer mesh, with the empty bands raised by HSE06's shift. Tauc's line is fitted where α is 30,000 to 200,000 per cm, and no gap is given where it ends well below the cells' lowest transitions. The index is at 633 nm, from ε∞ in a finite field, with that spectrum's dispersion.", "check_against_measurements": {"summary": "Against measurements on dense films and bulk glasses of oxides and oxynitrides, this method's mean error, and its root-mean-square error in a change, were: density 1% low and 5% (45 cases); Young's modulus 18% low and 21% (29 cases); index 1% high and 3% (34 cases); dielectric constant κ 3% low and 37% (76 cases); Tauc gap 13% low and 23% (31 cases, and 1 with no value). Over amorphous materials of all sorts, they were 1% high and 2% for 50 bond lengths, and 1% high and 13% for 53 coordination numbers. No formation energy or thermal conductivity was compared.", "properties": {"density": {"bar": "met", "least_change_taken_as_resolved": "12%"}, "Young's modulus": {"bar": "missed, with an error in a change of 21% (23% among films), against a bar of 11% and 64% for predicting no change", "least_change_taken_as_resolved": "26%"}, "refractive index": {"bar": "missed, with an error in a change of 4.1% among films, against a bar of 3.5% and 19% for predicting no change", "least_change_taken_as_resolved": "7%"}, "dielectric constant κ": {"bar": "missed, with an error in a change of 37% (45% among films), against a bar of 15% and 90% for predicting no change", "least_change_taken_as_resolved": "57%"}, "Tauc gap": {"bar": "missed, with an error in a change of 23%, against a bar of 9% and 39% for predicting no change", "least_change_taken_as_resolved": "26%"}, "mean bond length": {"bar": "missed, with an error in a change of 2.7% among films, against a bar of 2% and 22% for predicting no change", "least_change_taken_as_resolved": "4%"}, "mean coordination number": {"bar": "missed, with an error in a change of 13% (15% among films), against a bar of 10% and 69% for predicting no change", "least_change_taken_as_resolved": "17%"}}}, "atoms_in_the_cell": {"La": 8, "N": 14, "O": 46, "Si": 3, "Y": 18, "Zr": 11}, "density_g_per_cm3": 5.296, "youngs_modulus_gpa": 112.6, "mean_coordination": 5.925, "mean_bond_length_angstrom": 2.267, "formation_energy_ev_per_atom": -3.188, "static_dielectric_constant": 21.598, "refractive_index": 2.178, "tauc_gap_ev": 3.803, "bulk_modulus_gpa": 102.922, "shear_modulus_gpa": 42.727, "electronic_dielectric_constant": 4.522, "hse06_gap_between_levels_at_gamma_ev": 3.428, "failures": [], "structure_from_the_learned_potential": {"cubic_cell_side_angstrom": 11.402, "positions_angstrom": {"La": [[7.416, 2.939, 4.547], [4.009, 0.849, 7.849], [6.559, 7.049, 11.358], [9.86, 0.485, 10.012], [9.927, 0.398, 4.157], [4.598, 1.847, 1.295], [5.728, 8.602, 6.947], [1.899, 11.372, 0.511]], "N": [[9.607, 5.599, 0.986], [7.788, 7.863, 1.984], [2.551, 9.109, 0.333], [7.88, 10.479, 9.51], [7.86, 9.622, 6.543], [7.585, 0.196, 3.347], [11.395, 2.418, 8.391], [5.666, 3.815, 8.232], [1.021, 7.278, 5.57], [1.923, 5.09, 8.054], [5.394, 9.148, 3.813], [5.384, 8.838, 10.985], [8.936, 1.684, 6.013], [0.175, 7.85, 1.596]], "O": [[2.591, 8.991, 3.424], [2.055, 5.014, 0.079], [8.098, 4.441, 6.297], [3.612, 0.027, 2.588], [6.148, 11.018, 1.079], [2.056, 2.292, 0.756], [5.301, 2.138, 3.561], [4.809, 3.787, 11.261], [4.67, 9.902, 8.579], [9.792, 9.497, 3.311], [4.592, 6.429, 7.626], [5.782, 0.909, 6.192], [7.414, 6.94, 4.716], [0.474, 10.426, 5.145], [4.047, 0.289, 10.966], [4.034, 7.523, 5.239], [0.611, 4.67, 2.405], [1.896, 2.494, 3.675], [7.266, 1.875, 0.94], [4.806, 6.95, 1.69], [7.542, 4.61, 2.78], [8.882, 11.187, 0.911], [0.881, 7.426, 10.532], [7.373, 6.987, 7.725], [4.083, 4.624, 2.757], [7.762, 4.478, 10.767], [10.438, 10.31, 8.361], [8.516, 2.108, 8.867], [2.054, 8.062, 8.044], [10.353, 7.794, 7.532], [10.135, 6.513, 4.209], [11.385, 9.918, 11.288], [11.174, 3.9, 6.065], [2.762, 2.642, 8.902], [5.511, 4.654, 5.221], [9.721, 5.233, 8.221], [2.694, 1.834, 6.093], [4.325, 6.33, 10.512], [2.439, 4.79, 5.484], [10.775, 2.429, 0.274], [8.856, 7.637, 10.251], [3.633, 10.281, 5.5], [11.147, 5.063, 10.341], [0.58, 0.471, 2.567], [5.94, 0.971, 9.017], [9.955, 2.574, 2.991]], "Si": [[7.525, 0.341, 1.642], [0.953, 8.601, 0.261], [3.82, 8.99, 4.476]], "Y": [[3.493, 8.265, 9.854], [9.521, 9.068, 1.086], [2.087, 0.294, 4.264], [0.354, 6.431, 8.669], [9.075, 6.449, 6.289], [5.475, 6.361, 3.703], [3.759, 3.363, 4.55], [3.861, 4.653, 9.15], [7.555, 0.465, 7.376], [8.891, 3.4, 1.22], [7.703, 9.096, 4.023], [1.021, 3.229, 10.306], [0.502, 9.243, 7.009], [0.513, 5.195, 4.535], [6.635, 2.831, 9.885], [5.442, 0.084, 4.228], [4.463, 9.314, 1.612], [0.369, 8.535, 3.785]], "Zr": [[0.24, 5.9, 0.836], [6.254, 5.221, 7.036], [9.669, 3.076, 7.338], [2.653, 6.532, 6.571], [8.712, 6.251, 2.773], [9.202, 5.648, 10.154], [8.8, 9.032, 8.38], [5.89, 10.648, 10.285], [1.46, 3.218, 7.175], [0.545, 2.53, 2.199], [3.833, 5.266, 0.884]]}}, "structure_relaxed_by_dft": {"cubic_cell_side_angstrom": 11.405, "positions_angstrom": {"La": [[7.421, 2.941, 4.548], [4.031, 0.834, 7.838], [6.569, 7.042, 11.37], [9.876, 0.462, 10.019], [9.933, 0.396, 4.15], [4.614, 1.9, 1.32], [5.694, 8.607, 6.934], [1.94, 11.376, 0.57]], "N": [[9.612, 5.606, 0.989], [7.779, 7.876, 1.981], [2.565, 9.109, 0.315], [7.889, 10.475, 9.533], [7.825, 9.635, 6.534], [7.581, 0.199, 3.359], [11.405, 2.393, 8.405], [5.692, 3.83, 8.244], [1.012, 7.272, 5.569], [1.921, 5.087, 8.079], [5.396, 9.155, 3.822], [5.396, 8.823, 10.969], [8.94, 1.685, 6.008], [0.183, 7.871, 1.579]], "O": [[2.604, 8.981, 3.407], [2.061, 5.012, 0.05], [8.099, 4.44, 6.296], [3.604, 0.054, 2.607], [6.164, 11.0, 1.087], [2.051, 2.29, 0.774], [5.304, 2.141, 3.583], [4.813, 3.79, 11.257], [4.652, 9.911, 8.578], [9.799, 9.491, 3.303], [4.584, 6.445, 7.633], [5.788, 0.905, 6.195], [7.431, 6.947, 4.72], [0.468, 10.433, 5.141], [4.082, 0.313, 10.995], [4.028, 7.507, 5.224], [0.621, 4.673, 2.377], [1.841, 2.537, 3.716], [7.25, 1.876, 0.96], [4.8, 6.952, 1.706], [7.498, 4.663, 2.773], [8.899, 11.203, 0.934], [0.873, 7.43, 10.516], [7.377, 6.998, 7.719], [4.093, 4.572, 2.727], [7.765, 4.461, 10.781], [10.412, 10.312, 8.338], [8.524, 2.1, 8.875], [2.046, 8.063, 8.025], [10.337, 7.801, 7.519], [10.146, 6.471, 4.208], [11.396, 9.944, 11.273], [11.179, 3.915, 6.098], [2.771, 2.639, 8.876], [5.496, 4.665, 5.229], [9.713, 5.226, 8.223], [2.709, 1.819, 6.089], [4.336, 6.331, 10.514], [2.435, 4.777, 5.515], [10.76, 2.459, 0.284], [8.856, 7.625, 10.236], [3.616, 10.27, 5.505], [11.145, 5.067, 10.338], [0.574, 0.488, 2.598], [5.957, 0.957, 9.018], [9.938, 2.607, 3.008]], "Si": [[7.527, 0.341, 1.655], [0.958, 8.616, 0.235], [3.823, 8.98, 4.475]], "Y": [[3.5, 8.25, 9.833], [9.527, 9.076, 1.078], [2.084, 0.322, 4.284], [0.328, 6.421, 8.652], [9.095, 6.43, 6.272], [5.525, 6.323, 3.689], [3.758, 3.372, 4.56], [3.87, 4.648, 9.167], [7.568, 0.465, 7.375], [8.879, 3.407, 1.221], [7.704, 9.107, 4.027], [1.02, 3.232, 10.313], [0.493, 9.255, 7.008], [0.525, 5.147, 4.518], [6.646, 2.819, 9.893], [5.443, 0.084, 4.23], [4.475, 9.294, 1.611], [0.385, 8.536, 3.778]], "Zr": [[0.253, 5.917, 0.814], [6.258, 5.24, 7.043], [9.678, 3.076, 7.352], [2.64, 6.537, 6.573], [8.72, 6.265, 2.764], [9.199, 5.637, 10.162], [8.774, 9.022, 8.365], [5.889, 10.656, 10.303], [1.483, 3.216, 7.188], [0.521, 2.539, 2.198], [3.835, 5.28, 0.876]]}}, "run_times": ["melt and quench on the learned potential PET-MAD-S 1.6 (with VASP's single points, to correct its pressure), 6 runs (95 to 105 atoms): 6,004 to 8,937 s each on 4 vCPUs (AMD EPYC).", "r²SCAN+rVV10 relaxation in VASP, 6 runs (95 to 105 atoms): 528 to 2,067 s each on 16 vCPUs (AMD EPYC, Intel Xeon).", "r²SCAN response to a field in VASP, 4 runs (95 to 102 atoms): 2,080 to 4,826 s each on 16 vCPUs (AMD EPYC, Intel Xeon).", "r²SCAN+rVV10 force constants in VASP, 4 runs (95 to 102 atoms): 751 to 926 s each on 16 vCPUs (AMD EPYC).", "r²SCAN+rVV10 elastic constants in VASP, 5 runs (95 to 105 atoms): 896 to 1,718 s each on 16 vCPUs (AMD EPYC, Intel Xeon).", "HSE06 levels in VASP, 4 runs (95 to 102 atoms): 331 to 555 s each on 16 vCPUs (AMD EPYC, Intel Xeon).", "r²SCAN optical spectrum in VASP, 4 runs (95 to 102 atoms): 932 to 1,471 s each on 16 vCPUs (AMD EPYC, Intel Xeon).", "r²SCAN+rVV10 elastic constants in VASP, with no result: 2,060 s on 16 vCPUs (AMD EPYC)."]}